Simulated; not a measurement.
{"formula": "SrAgZn3", "space_group": "Cmcm", "property": "plasma frequency and Fermi velocity", "method": {"name": "r²SCAN", "program": "The DFT code and BoltzTraP2 26.3.1", "known_error": "In our tests on 28 metals, its plasma frequencies missed the measured ones by 13% in the median and were mostly too high, most of all in the magnets Fe and FeSn, at 1.7 and 2.6 times the measured."}, "notes": ["BoltzTraP2 interpolated the bands from 2827 irreducible k-points. The sums over the Fermi surface are at 300 K, without spin–orbit coupling. The plasma frequency is Drude's, unscreened. All electrons are taken to have one mean free path λ, which isn't calculated. Correlations that make electrons heavier are left out."], "values": {"plasma_frequency_eV": 4.5, "rms_fermi_velocity_1e5_m_per_s": 5.42, "resistivity_times_mean_free_path_1e-16_ohm_m2": 14.9, "lowest_plasma_frequency_eV": 3.64, "highest_plasma_frequency_eV": 5.14, "resistivity_times_mean_free_path_along_best_axis_1e-16_ohm_m2": 12.3, "resistivity_times_mean_free_path_along_worst_axis_1e-16_ohm_m2": 23.0}, "structure": {"cell": {"a": 6.392, "b": 10.578, "c": 6.176}, "sites": [["Sr", "4c", 0, 0.2351, 0.25], ["Ag", "4c", 0, 0.8964, 0.25], ["Zn", "4c", 0, 0.647, 0.25], ["Zn", "8e", 0.2924, 0, 0]], "relaxed_in": "r²SCAN", "starting_structure": "a calculated one from the Alexandria database"}, "ground_state": {"method": "r²SCAN", "program": "dft", "energy_above_hull_meV_per_atom": 41, "magnetic_order": "none"}, "notes_on_the_results": {"notes": ["The plasma frequency is 5.14 eV along c, 4.60 along a and 3.64 along b, with a root mean square of 4.50. On their own k-mesh, these sums have 0.55 states per eV and atom at the Fermi level.", "The resistivity times λ is 12.3 × 10⁻¹⁶ Ω m² along c, 12.9 along a and 23.0 along b, with a harmonic mean of 14.9."]}, "run_times": {"this_property": ["r²SCAN single point with band energies, 10 runs (10 atoms, 240 k-points): from 10 s (bands at 72 k-points) to 36 s (bands at 1,413 k-points) on 16 vCPUs (AMD EPYC), summing to 3.5 min.", "BoltzTraP2, band interpolation and Boltzmann transport, 5 runs (10 atoms, 6 bands): from 5 s (72 irreducible k-points) to 63 s (2,827 irreducible k-points) on 4 vCPUs (AMD EPYC), summing to 90 s.", "Together these used 62 vCPU-minutes."]}}